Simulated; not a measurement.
{"formula": "W3Mn3C", "space_group": "Fd-3m", "property": "relaxed structure and formation energy", "method": {"name": "r²SCAN", "program": "our DFT code", "known_error": "On magnetic metals in our tests, it missed measured formation enthalpies by 0.08 eV per atom and volumes by 2% on average. Its competing phases and elements may have used one too. Put on one zero, their energies agreed within 0.13 meV per atom in nine of ten, but about one magnetic run in fifty ended in another state."}, "notes": ["A learned potential took the relaxation's first steps, and DFT finished it. No distortion of lower symmetry was looked for, except any that an order of spins or orbitals brings, so the crystal may be unstable against one.", "The values with spin–orbit coupling rest on a further run, with no atom moved and the spins started along c. All the others leave it out. In our tests on six compounds, our DFT code and VASP differed by 0.01 eV per atom on average in the coupling's effect on the formation energy.", "The hull is built from a list of measured and predicted phases of these elements, in the same method. Most of those were relaxed by a learned potential and then loosely by DFT, which in a few left the potential's cell as it was.", "In our tests the cohesive energies of 22 transition metals missed by 0.4 eV per atom on average, and a compound carries its elements' errors in proportion.", "The states at the Fermi level are averaged over about 0.1 eV.", "A label such as Mn1 counts that element's sites, in the structure's order.", "Our list of phases has no other structure of this formula, so none was compared.", "r²SCAN can give a metal moments that are too large, or that the real one lacks, and can choose the wrong order."], "structure": {"origin_choice": 2, "cell": {"a": 11.264}, "sites": [["W", "48f", 0.4353, 0.125, 0.125], ["Mn", "16c", 0, 0, 0], ["Mn", "32e", 0.2079, 0.2079, 0.2079], ["C", "16d", 0.5, 0.5, 0.5]], "relaxed_in": "r²SCAN", "before_relaxation": {"source": "a calculated one from the Materials Project", "space_group": "Fd-3m", "origin_choice": 2, "cell": {"a": 11.276}, "sites": [["W", "48f", 0.4353, 0.125, 0.125], ["Mn", "16c", 0, 0, 0], ["Mn", "32e", 0.2079, 0.2079, 0.2079], ["C", "16d", 0.5, 0.5, 0.5]]}}, "values": {"formation_energy_eV_per_atom": 0.015, "energy_above_hull_meV_per_atom": 68, "cohesive_energy_eV_per_atom": 5.87, "band_gap_eV": 0.0, "states_at_fermi_level_per_eV_per_atom": 0.41, "unenhanced_sommerfeld_coefficient_mJ_per_K2_per_mol_of_atoms": 0.97, "density_g_per_cm3": 13.54, "volume_Å3_per_atom": 12.76, "magnetic_order": "ferrimagnetic", "kind_of_order_is_decided_in_this_method": true, "net_moment_μB_per_formula_unit": 3.05, "formation_energy_with_spin_orbit_eV_per_atom": 0.026, "band_gap_with_spin_orbit_eV": 0.0, "states_at_fermi_level_with_spin_orbit_per_eV_per_atom": 0.46, "dimensions_of_bonding": 3, "is_polar": false, "nearest_neighbours_Å": {"W–C": 2.12, "Mn–Mn": 2.44}, "neighbours": {"W": "2 C at 2.12 Å (140° apart), 6 Mn (2 at 2.67 and 4 at 2.88 Å) and 8 W (4 at 2.98 and 4 at 3.02 Å)", "Mn1": "6 Mn at 2.44 Å and 6 W at 2.88 Å [icosahedron]", "Mn2": "6 Mn (3 at 2.44 and 3 at 2.64 Å) and 6 W (3 at 2.67 and 3 at 2.88 Å) [icosahedron]", "C": "6 W at 2.12 Å [CW₆ octahedron]"}, "lowest_mixture_of_other_formulas": [{"formula": "Mn4C", "space_group": "Pm-3m", "share_of_atoms": 0.536, "formation_energy_eV_per_atom": -0.076, "structure_is_from": "our own calculations"}, {"formula": "W", "share_of_atoms": 0.393}, {"formula": "WC", "space_group": "P-6m2", "share_of_atoms": 0.071, "formation_energy_eV_per_atom": -0.177, "structure_is_from": "the Materials Project"}], "energy_above_that_mixture_meV_per_atom": 68}, "notes_on_the_results": {"notes": ["The formation energy is relative to bcc W, antiferromagnetic δ-Mn (lower in r²SCAN than its usual form) and graphite.", "The relaxed crystal is itself among the listed phases, one from the Materials Project, and the Materials Project or the COD lists a sample in its space group."]}, "run_times": {"relaxation_and_ground_state": ["The learned potential PET-OMat, first guess at the structure, which DFT may not use (28 atoms): 8 s on 4 vCPUs (Intel Xeon).", "Our DFT code, r²SCAN single point (28 atoms, 3×3×3 k-mesh, spin-polarised): 87 s on 4 vCPUs (AMD EPYC).", "Our DFT code, r²SCAN single point, 6 runs (28 atoms, 5×5×5 k-mesh, spin-polarised, light settings): 4.6 to 18 min each on 16 vCPUs (AMD EPYC), summing to 54 min.", "Our DFT code, r²SCAN single point (28 atoms, 5×5×5 k-mesh, spin-polarised, light settings): 4.7 min on 32 vCPUs (AMD EPYC).", "Our DFT code, r²SCAN relaxation, 6 runs: from 14 s (28 atoms, 5×5×5 k-mesh, 6 steps) to 4.1 min (56 atoms, 64 k-points, spin-polarised, 8 steps) on 16 vCPUs (AMD EPYC), summing to 10 min.", "Our DFT code, r²SCAN single point (28 atoms, 5×5×5 k-mesh, light settings): 16 s on 4 vCPUs (AMD EPYC).", "Our DFT code, r²SCAN single point, 30 runs (spin-polarised): from 7 s (28 atoms, 5×5×5 k-mesh, light settings) to 3.5 min (56 atoms, 216 k-points) on 16 vCPUs (AMD EPYC), summing to 26 min.", "Our DFT code, r²SCAN single point, with its SCF unconverged (28 atoms, 5×5×5 k-mesh, spin-polarised, light settings): 5.0 min on 16 vCPUs (AMD EPYC).", "Our DFT code, r²SCAN single point with band energies (28 atoms, 7×7×7 k-mesh, bands at 47 k-points, spin-polarised): 41 s on 16 vCPUs (AMD EPYC).", "Our DFT code, r²SCAN single point with density of states (28 atoms, 4×4×4 k-mesh, 8×8×8 k-mesh for the density of states, spin-polarised): 22 s on 16 vCPUs (AMD EPYC).", "Our DFT code, r²SCAN+SOC single point with density of states (28 atoms, 4×4×4 k-mesh, 8×8×8 k-mesh for the density of states): 13 min on 16 vCPUs (AMD EPYC).", "Together these used 32 vCPU-hours."]}}